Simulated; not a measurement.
{"formula": "Na3CeRh2Se6", "space_group": "C2/m", "property": "electric field gradients and quadrupole couplings", "method": {"name": "r²SCAN", "program": "dft", "known_error": "In our tests on 74 crystals, none a known magnet or with a U, 83 quadrupole couplings lay typically 10% from the measured ones, but small ones can be far off, and in four salts with nearly degenerate d orbitals Fe's Mössbauer splittings were mostly 1.6 to 3 times too large."}, "notes": ["The gradients are for atoms at rest. Vzz is the tensor's principal value of largest size. A coupling is the size of eQVzz/h, for the isotope's tabulated quadrupole moment Q (Stone, IAEA, INDC(NDS)-0833, 2021). A site's number counts its element's sites in the structure's order.", "Spin–orbit coupling is left out, which can move the gradients at and beside Ce. In our tests it moved some heavy elements' by next to nothing, and Bi's in Bi₂Se₃ by over half.", "The gradients are those of the magnetic state, whose order, uneven filling of the orbitals or slight distortion can give a site a gradient or an asymmetry that the structure's symmetry forbids. Where it makes a site's atoms differ, the largest is given. An NQR line leaves out the hyperfine field of that order, which would split it.", "The remaining notes are on the crystal's structure and ground state.", "r²SCAN leaves the 4f electron of trivalent Ce at the Fermi level, which can make an insulator a metal. A partly filled 4f shell has several states in r²SCAN, and a calculation can end in one that is up to 0.1 eV per atom above the lowest.", "r²SCAN can give a metal moments that are too large, or that the real one lacks, and can choose the wrong order."], "caution": "Some of these results are doubtful; see the notes after them.", "structure": {"cell": {"a": 6.636, "b": 11.546, "c": 7.389, "beta": 108.03}, "sites": [["Na", "2a", 0, 0, 0], ["Na", "4g", 0, 0.3439, 0], ["Ce", "2d", 0, 0.5, 0.5], ["Rh", "4h", 0, 0.1674, 0.5], ["Se", "4i", 0.1959, 0, 0.7111], ["Se", "8j", 0.2395, 0.1886, 0.2893]], "relaxed_in": "r²SCAN", "starting_structure": "a calculated one from the Alexandria database"}, "values": {"sites": {"Na1": {"Vzz_1e21_V_per_m2": -1.52, "asymmetry": 0.06, "Vzz_axis": "towards a neighbouring Se", "isotope": "23Na", "quadrupole_coupling_size_MHz": 3.82, "highest_NQR_line_MHz": 1.91}, "Na2": {"Vzz_1e21_V_per_m2": -0.86, "asymmetry": 0.94, "Vzz_axis": "at 39° to its shortest bond (to Se)", "isotope": "23Na", "quadrupole_coupling_size_MHz": 2.15, "highest_NQR_line_MHz": 1.22}, "Ce": {"Vzz_1e21_V_per_m2": null}, "Rh": {"Vzz_1e21_V_per_m2": 0.46, "asymmetry": 0.92}, "Se1": {"Vzz_1e21_V_per_m2": -24.0, "asymmetry": 0.24}, "Se2": {"Vzz_1e21_V_per_m2": -25.4, "asymmetry": 0.24}}}, "ground_state": {"method": "r²SCAN", "program": "dft", "energy_above_hull_meV_per_atom": 78, "magnetic_order": "ferromagnetic", "kind_of_order_is_decided_in_this_method": false}, "notes_on_the_results": {"notes": ["In 10²¹ V/m², Vzz comes out as +4.33 (asymmetry 0.01) at Ce. That isn't given as a value, since the f shell may be partly filled, and this calculation can't be relied on for which of its orbitals are filled.", "At Rh, Se1 and Se2, a coarser mesh of k-points may change the gradient by up to a quarter, or by 0.04 × 10²¹ V/m² where it is small.", "Where the asymmetry is near 1, Vzz's sign and axis say little.", "The remaining notes are on the crystal's structure and ground state.", "The magnetic order is undecided, since the states that were compared may fill their orbitals differently.", "The ground state's Fermi level lies about 0.2 eV above a gap of about 0.8 eV, with 1 electron between them for every 12 atoms."]}, "run_times": {"this_property": ["r²SCAN single point with electric field gradients, 2 runs (12 atoms, spin-polarised): 3.8 min (384 k-points) and 4.9 min (800 k-points) on 16 vCPUs."]}}